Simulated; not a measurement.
{"formula": "Sr2AgAu3Sn4", "space_group": "P-4m2", "property": "Bader charges", "method": {"name": "r²SCAN, with Bader's analysis of the density", "program": "our DFT code", "known_error": "In our tests on over 100 crystals, our DFT code's and VASP's mean charges of an element differed by 0.01 e in the median, and by about 0.3 e at most, in perchlorates, where our DFT code's match a calculation with all the electrons."}, "notes": ["Sites are numbered by element in the order of the structure's list, and are given only where an element's atoms differ by 0.05 e or more.", "A Bader charge is not an oxidation state: in a salt it's usually smaller, and in an alloy it also counts how the atoms share the space.", "Our own script averages the atoms' charges, and gives any maximum of the density on a bond between two like atoms of a non-metal or metalloid to those atoms.", "Electrons between the atoms, as in an electride, count as an atom's unless the density has a maximum there.", "The values leave out spin–orbit coupling."], "structure": {"cell": {"a": 4.687, "c": 11.454}, "sites": [["Sr", "2g", 0, 0.5, 0.2413], ["Ag", "1a", 0, 0, 0], ["Au", "1b", 0.5, 0.5, 0], ["Au", "2g", 0, 0.5, 0.6361], ["Sn", "1c", 0.5, 0.5, 0.5], ["Sn", "1d", 0, 0, 0.5], ["Sn", "2g", 0, 0.5, 0.8705]], "relaxed_in": "r²SCAN", "starting_structure": "a calculated one from the Alexandria database"}, "values": {"mean_charges_e": {"Sr": 1.45, "Ag": -0.39, "Au": -1.09, "Sn": 0.19}, "charges_of_unlike_sites_e": {"Au1": -0.95, "Au2": -1.16, "Sn1": 0.29, "Sn2": 0.29, "Sn3": 0.1}, "mean_basin_volumes_Å3": {"Sr": 20.5, "Ag": 23.0, "Au": 28.9, "Sn": 25.2}}, "ground_state": {"method": "r²SCAN", "program": "our DFT code", "energy_above_hull_meV_per_atom": 0, "magnetic_order": "none"}, "run_times": {"this_property": ["Our DFT code, r²SCAN single point with Bader charges (10 atoms, 384 k-points): 52 s on 4 vCPUs (AMD EPYC)."]}}